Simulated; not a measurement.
{"fragment": "CH3CHCH2", "formula": "C3H6", "face": "Ru(10-15)", "about": "Part of a network of reactions for the thermal atomic layer deposition of Ru on itself. The slab was cut from the crystal at rev-vdW-DF2's lattice (a = 2.711, c = 4.276 Å), and is 7.2 Å thick, with its lowest 50% of atoms held. It has narrow (0001) terraces, between steps of both close-packed sorts. In rev-vdW-DF2's tests of this slab with Cl, CO and an adatom, a finer k-mesh than the energies' moved an energy of adsorption by up to 0.01 eV (0.6%), a wider cell (where the site was the same) by 0.01 eV (0.6%), and more held layers by 0.13 eV (7.0%), where the percentages are of those energies' mean size.", "method": "Plane-wave PAW DFT. rev-vdW-DF2 made the structures and vibrations, from starts that learned potentials proposed, and r²SCAN+rVV10, optB88-vdW and RPBE are single points on those structures. optB88-vdW is close kin to rev-vdW-DF2, so their agreement shows little, and RPBE has no dispersion, so it binds large fragments too weakly. A star marks what is adsorbed. Each fragment is alone in its cell on a clean face, where a film that grows is crowded and rough. Energies are electronic, with no zero-point energy unless they say so. The slab is Ru80, with its lowest 40 atoms held, in a cell of 1.35 nm² by 25 Å, with a dipole correction. Its k-mesh is 2×2 shifted for structures and 3×3 for energies, which are extrapolated from a Gaussian smearing of 0.2 eV. Each energy had a search for lower electronic states. rev-vdW-DF2's also tested for a magnet, and the other methods have spin only where it found one. Free molecules and solids were relaxed in rev-vdW-DF2 too, in cells and meshes of their own, and each method has one cutoff for them and the slab. Atoms count as bonded within 1.22 times the sum of their covalent radii plus 0.1 Å, and hollows of different stacking aren't told apart. Wavenumbers are with the slab held still, so by the reduced mass the stretch of a bond to one of its atoms is too low, by up to about half where that atom is much the lighter.", "search": "The learned potential PET-MAD relaxed 112 starts, which were made by docking it at random sites. It then tried 64 changes to the lowest. Another learned potential relaxed 144 more starts. DFT relaxed 5 of the proposed structures.", "known_errors": ["Against 9 binding energies of H, O and small molecules on Ru, Rh and Ir, derived from measurements, the mean absolute error was 0.33 eV (29% of the mean size) in rev-vdW-DF2, 0.49 (43%) in r²SCAN+rVV10, 0.33 (29%) in optB88-vdW and 0.29 (25%) in RPBE. In rev-vdW-DF2, all of them were too strong. RPBE's error is mostly that of NH₃ and two alkanes, which it binds too weakly or not at all. In rev-vdW-DF2, 7 differences between them of over 0.2 eV (0.61 on average) were 25% off, and 100% had the right sign. So rev-vdW-DF2 missed our pass mark (0.2 eV and 25%, with differences under 50% off and 85% right in sign). Trends between faces are barely tested. No measured case had a halogen, a precursor or a large ligand, or was on Mo or a compound.", "A random 75 early fragments were searched again, about three times as hard and from another seed. In rev-vdW-DF2 that found a state over 0.1 eV lower (3% of a mean formation energy) in 6 of them, by at most 0.8 eV. The larger ones among them had had about 50 to 65 starts on PET-MAD, where later ones have 112."], "adsorption_energy_eV": {"reaction": "CH3CHCH2(g) → CH3CHCH2*", "rev-vdW-DF2": -1.81, "r²SCAN+rVV10": -2.09, "optB88-vdW": -1.75, "RPBE": -0.93, "range": "1.16 eV, 71% of their mean size (0.34 eV without RPBE)", "signs": "agree"}, "formation_energy_eV": {"reaction": "3 CH4(g) → CH3CHCH2* + 3 H2(g)", "rev-vdW-DF2": 1.02, "r²SCAN+rVV10": 1.08, "optB88-vdW": 1.05, "RPBE": 2.1, "range": "1.08 eV, 82% of their mean size (0.06 eV without RPBE)", "signs": "agree"}, "desorption": {"about": "Whole, by detailed balance with an ideal gas, assuming that every collision sticks with no barrier, on 15 sites a nm². It may react sooner. The adsorbate's atoms vibrate harmonically on a rigid slab, with imaginary modes and those under 50 cm⁻¹ raised to that, which understates the entropy of what is loosely bound.", "°C": [200, 300, 400], "rev-vdW-DF2_zero_point_change_on_adsorbing_eV": -0.01, "free_energy_of_adsorption_at_10_Pa_eV": {"rev-vdW-DF2": [-0.58, -0.32, -0.07], "r²SCAN+rVV10": [-0.86, -0.6, -0.35], "optB88-vdW": [-0.52, -0.27, -0.01], "RPBE": [0.3, 0.55, 0.8]}, "log10_rate_constant_per_s": {"rev-vdW-DF2": [-2.1, 1.2, 3.5], "r²SCAN+rVV10": [-5.0, -1.2, 1.4], "optB88-vdW": [-1.5, 1.7, 3.9], "RPBE": [7.3, 8.9, 10.0], "range": [12.3, 10.1, 8.6], "range_without_RPBE": [3.5, 2.9, 2.5]}}, "in_rev-vdW-DF2": {"bonded": "C to 2 Ru; C to 1 Ru", "bonds_to_the_slab_Å": {"C1–Ru(s)": [2.23, 2.38], "C4–Ru(s)": [2.14]}, "own_bonds_Å": {"C1–H2": 1.13, "C1–H3": 1.09, "C1–C4": 1.44, "C4–H5": 1.1, "C4–C6": 1.51, "C6–H7": 1.11, "C6–H8": 1.11, "C6–H9": 1.1}, "bader_charge_e": -0.22, "bader_charges_e": {"C1": -0.23, "H2": 0.0, "H3": 0.04, "C4": -0.11, "H5": 0.04, "C6": 0.02, "H7": 0.02, "H8": -0.01, "H9": 0.01}, "work_function_eV": {"clean": 4.87, "with_it": 4.5}, "d_band_centre_of_the_bonded_atoms_when_clean_eV": -1.32, "largest_move_of_a_slab_atom_Å": 0.05, "wavenumbers_cm-1": "56 80 101 173 185 339 393 450 688 810 864 929 969 1002 1133 1169 1299 1342 1386 1411 1432 2611 2858 2917 2990 3010 3055", "poses_and_their_eV_above_it_on_the_structures_mesh": [["C to 2 Ru; C to 1 Ru", 0.0], ["C to 1 Ru (×3); H to 1 Ru", 0.02], ["C to 2 Ru; C to 1 Ru", 0.15], ["C to 1 Ru; C to 2 Ru", 0.17]], "structure_Å": "C1 0.00 0.00 1.76; H2 -0.40 -1.06 1.81; H3 0.92 0.13 2.33; C4 -1.00 1.03 1.80; H5 -2.04 0.73 1.64; C6 -0.82 2.28 2.64; H7 -1.22 2.13 3.65; H8 -1.38 3.13 2.20; H9 0.24 2.56 2.73; Ru(s) 0.25 -1.45 -0.11; Ru(s) -0.05 1.22 -0.10"}, "run_times": ["a search for a fragment's poses with the learned potential PET-MAD (89 atoms): 396 s on 16 vCPUs (AMD EPYC).", "relaxations with a learned potential, and not DFT (89 atoms): 32 s on one shared H100.", "rev-vdW-DF2 relaxation of a slab, 6 runs (80 to 89 atoms): 45 to 488 s each on 16 vCPUs (AMD EPYC, Intel Xeon).", "rev-vdW-DF2 single point on a slab, with a search for lower electronic states, 4 runs (80 to 89 atoms): 31 to 673 s each on 16 vCPUs (AMD EPYC, Intel Xeon).", "r²SCAN+rVV10 single point on a slab, with a search for lower electronic states, 2 runs (80 to 89 atoms): 170 to 355 s each on 16 vCPUs (AMD EPYC, Intel Xeon).", "optB88-vdW single point on a slab, with a search for lower electronic states, 2 runs (80 to 89 atoms): 45 to 90 s each on 16 vCPUs (AMD EPYC).", "RPBE single point on a slab, with a search for lower electronic states, 2 runs (80 to 89 atoms): 39 to 61 s each on 16 vCPUs (AMD EPYC).", "rev-vdW-DF2 force constants of an adsorbate by finite differences in the DFT code, 2 runs (89 atoms): 1,199 to 2,543 s each on 16 vCPUs (Intel Xeon)."]}